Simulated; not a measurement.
{"formula": "Mn3Fe2Ge3", "space_group": "P6_3/mcm", "property": "magnetic moments under pressure", "method": {"name": "r²SCAN, from cells of slightly less and more volume with the shape and atoms relaxed, at 0 K", "program": "dft", "known_error": "In our tests of r²SCAN on three strongly magnetic metals, the net moment's fall with pressure was within 12% of the measured one in two of them, but three times too small in YFe₂, and in 29 crystals whose d ln m/d ln V was 1 or more, another meta-GGA found no magnetic order in half, and typically differed by a factor of two in the rest."}, "notes": ["Those differ slightly, which adds to the error of any difference between the runs, and can by itself fail a check.", "r²SCAN can give V, Cr or Mn moments that are too large, or that the real metal lacks, and may then make it far too soft. In one test, on ten metals in which a third or more of the atoms were of those elements and had at least 1 μB, three bulk moduli were 24 to 43% below the measured ones, and the rest within 18%.", "The remaining notes are on the crystal's structure and ground state.", "r²SCAN puts the magnetic metals Cr, Fe and Co too low in energy beside many of their compounds, so one that has been made can seem unstable, most of all where that element is among its competing phases.", "r²SCAN can give a metal moments that are too large, or that the real one lacks, and can choose the wrong order.", "r²SCAN's large moments on Mn made several metals' volumes over 5% too large in our tests."], "values": {"log_moment_slope_with_log_volume": 0.72, "hydrostatic_bulk_modulus_GPa": 116}, "structure": {"cell": {"a": 7.183, "c": 4.895}, "sites": [["Mn", "6g", 0.2432, 0, 0.25], ["Fe", "4d", "1/3", "2/3", 0], ["Ge", "6g", 0.6061, 0, 0.25]], "relaxed_in": "r²SCAN", "starting_structure": "a calculated one from the Alexandria database"}, "ground_state": {"method": "r²SCAN", "program": "dft", "energy_above_hull_meV_per_atom": 15, "magnetic_order": "ferromagnetic"}, "notes_on_the_results": {"notes": ["With 2% less and more volume (steps of 0.02 in ln V), and the shape and atoms relaxed, in the same magnetic order, the pressure changes by +2.50 and −2.12 GPa, which is a bulk modulus of 116 GPa. Each 1% of volume changes a by 0.33% and c by 0.34%.", "The integral of the spin density's size, which is 2.08 μB per atom, changes by −1.38% when squeezed and by +1.51% when stretched, so d ln m/d ln V is 0.72. The net moment changes by −0.160 and +0.199 μB per formula unit."]}, "run_times": {"this_property": ["r²SCAN relaxation in a fixed cell, 3 runs (16 atoms, 490 k-points, spin-polarised): from 35 s (3 steps) to 56 s (4 steps) on 16 vCPUs (AMD EPYC), summing to 2.4 min.", "r²SCAN relaxation in a fixed cell, 2 runs (16 atoms, 490 k-points, spin-polarised): 69 s (1 step) and 1.9 min (3 steps) on 16 vCPUs (AMD EPYC).", "Together these used 86 vCPU-minutes."]}}